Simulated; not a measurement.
{"formula": "C5H10N7NaO2", "space_group": "P-1", "property": "surface energy and band edges", "of": {"face": "(1 0 1)", "termination": "H2O, with N at 0.33 Å beneath it as cut"}, "method": {"name": "r²SCAN+rVV10 on a slab, with HSE06 for the band edges that are marked so", "program": "dft", "known_error": "In our tests on ten faces, ionisation energies were on average 0.4 eV off in HSE06 and 0.8 in r²SCAN, and up to 1.1 and 1.7 too low (MgO), and seven faces' affinities 0.3 and 0.4 eV off on average, and up to 0.9 and 1.2; the surface energy is untested."}, "notes": ["The band edges are the crystal's own, and leave out the face's states in the gap.", "Layers, chains or molecules can stay where the learned potential left them, with forces under the limit, so the outer atoms' moves are unsure.", "The cut breaks 2.2 Na–N (2.45 Å), 2.2 Na–O (2.28 Å) and 2.2 O–H (0.99 Å) bonds per nm², for the two new faces together.", "The slab is bare and stoichiometric. A learned potential (PET-OMat) chose its cut and starting positions, from which r²SCAN+rVV10 relaxed it, with its middle held. A reconstruction may have been missed.", "The remaining notes are on the crystal's structure and ground state.", "The gap in r²SCAN+rVV10 is typically 20 to 30% too narrow, by our tests."], "caution": "Some of these results are doubtful; see the notes after them.", "values": {"surface_energy_J_per_m2": 0.23, "ionisation_energy_eV": 7.15, "electron_affinity_eV": 1.81, "ionisation_energy_hse06_eV": 7.66, "electron_affinity_hse06_eV": 1.3, "gap_at_face_eV": 4.97, "filled_surface_states_above_valence_top_eV": 0.26, "empty_surface_states_below_conduction_bottom_eV": 0.1, "tensile_surface_stress_averaged_over_directions_N_per_m": 0.2, "outer_atoms_move_out_from_slab_middle_A": {"H": {"least": -0.23, "greatest": 0.03}, "O": -0.43}}, "structure": {"cell": {"a": 6.919, "b": 8.124, "c": 8.423, "alpha": 92.73, "beta": 91.83, "gamma": 106.25}, "sites": [["Na", "2i", 0.1352, 0.0807, 0.1683], ["C", "2i", 0.1984, 0.5624, 0.6797], ["C", "2i", 0.2136, 0.3475, 0.8823], ["C", "2i", 0.25, 0.5137, 0.0864], ["C", "2i", 0.3953, 0.7599, 0.484], ["C", "2i", 0.4031, 0.676, 0.6363], ["O", "2i", 0.108, 0.1899, 0.4185], ["O", "2i", 0.2013, 0.9516, 0.9245], ["N", "2i", 0.2122, 0.5029, 0.8383], ["N", "2i", 0.2363, 0.6122, 0.9685], ["N", "2i", 0.2369, 0.349, 0.0395], ["N", "2i", 0.2374, 0.8051, 0.4249], ["N", "2i", 0.3004, 0.8854, 0.2929], ["N", "2i", 0.4477, 0.1908, 0.6083], ["N", "2i", 0.4881, 0.8877, 0.2735], ["H", "2i", -0.0154, 0.1799, 0.4772], ["H", "2i", 0.0851, 0.6326, 0.6789], ["H", "2i", 0.1466, 0.4491, 0.5979], ["H", "2i", 0.2094, 0.1768, 0.4972], ["H", "2i", 0.2009, 0.2409, 0.7975], ["H", "2i", 0.2182, 0.8393, 0.9482], ["H", "2i", 0.2679, 0.5618, 0.2092], ["H", "2i", 0.32, 1.0073, 0.8649], ["H", "2i", 0.4585, 0.776, 0.7319], ["H", "2i", 0.5122, 0.6014, 0.63]], "relaxed_in": "r²SCAN+rVV10", "starting_structure": "a measured one from the Crystallography Open Database", "slab": {"atoms": 200, "thickness_A": 20.4, "surface_cell": {"a": 8.12, "b": 11.07, "gamma": 82.0}}}, "ground_state": {"method": "r²SCAN+rVV10", "program": "dft", "energy_above_hull_meV_per_atom": 188, "magnetic_order": "none"}, "notes_on_the_results": {"notes": ["Relaxing forms new O–H bonds of 0.99 Å in place of severed ones.", "It moves O atoms by up to 2.2 Å, so the values are of a face that has rearranged, and may no longer end as it was cut.", "Another cut of this face gives 0.24 J/m².", "The remaining notes are on the crystal's structure and ground state.", "Its volume ends 5% smaller than in the measured structure from which it began. The calculation leaves out thermal and zero-point expansion."]}, "run_times": {"this_property": ["The learned potential PET-OMat, first guess at the structure, which DFT may not use (50 atoms): 22 s on 4 vCPUs (Intel Xeon).", "The learned potential PET-OMat, screening and relaxations of candidate slabs, 5 runs: from 8 s (at most 128 atoms) to 12 min (at most 200 atoms, 8 faces) on 16 vCPUs, summing to 39 min.", "r²SCAN+rVV10 relaxation in a fixed cell, 12 runs (cell with vacuum): from 37 s (100 atoms, 6 k-points, 11 steps) to 3.7 min (100 atoms, 6 k-points, 18 steps) on 16 vCPUs, summing to 15 min.", "r²SCAN+rVV10 single point, 21 runs: from 7 s (50 atoms, 36 k-points) to 1.7 min (200 atoms, 6 k-points, cell with vacuum) on 16 vCPUs, summing to 10 min.", "r²SCAN+rVV10 single point with band energies, 8 runs: from 6 s (50 atoms, 12 k-points, bands at 1 k-point) to 2.6 min (150 atoms, 9 k-points, bands at 20 k-points, cell with vacuum) on 16 vCPUs, summing to 9.9 min.", "HSE06 single point with band energies (50 atoms, 12 k-points, bands at 4 k-points): 19 s on 16 vCPUs (Intel Xeon).", "HSE06 single point, 6 runs (4 k-points, cell with vacuum): from 58 s (100 atoms) to 4.2 min (150 atoms) on 16 vCPUs, summing to 11 min.", "Together these used 23 vCPU-hours.", "These runs were for 6 cuts of its faces together."]}}